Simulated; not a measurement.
{"formula": "RaSrAmSbO6", "space_group": "P-1", "property": "orbital make-up of the electronic states", "method": {"name": "r²SCAN, with Löwdin's projections of the states", "program": "our DFT code", "known_error": "In our tests on 61 crystals, our DFT code and VASP agreed within 0.05 eV on a centre and 1 point on a share nine times in ten, but another choice of orbitals often changes a share by 10 to 60% of itself, and typically moves a centre by 0.1 eV, or by 0.3 for an early metal's d and 0.7 for a metal's p."}, "notes": ["Our DFT code projects the states on free atoms' orbitals, made orthogonal by Löwdin's method, and our own script averages over energy, so counts and shares are approximate.", "A shell's centre is the mean energy of the middle 80% of its filled states, over all its element's atoms, and its marks are the means around their 10% and 90% points. Its count includes its share of the bonds, so a formally empty shell has one too.", "What a shell has below the lowest energy that is counted, as in the 2s bands of N, O and F, is left out, so its count can be short.", "Energies are from the valence-band top, and states are counted down to −12 eV, or −17 for Sb 5s. A shell may have gaps between its marks, so its centre is a mean and needn't be a level. Weight in a distant band can pull a mark far out, and the centre too.", "In reality the 5f states of Am are much changed by spin–orbit coupling and by correlation, which are left out, so their figures are only a rough guide.", "The shares of the highest filled and the lowest empty state are means over any states that are degenerate with them. Those within 0.3 eV can differ, since a flatter band nearby can outweigh that state.", "The rest of the states lies in shells that aren't named, such as most elements' outer s, or in no orbital, as between the atoms. Most metals' empty p shells aren't projected on, so their neighbours' counts and shares take in part of that weight.", "The empty d shells of Ra and Sr are projected on for the shares, and not for the counts.", "The d shells of Ra, Sr and Am are wide enough to take in part of the neighbours' states, so their weight in the filled states can be too high.", "These states are calculated without spin–orbit coupling, which would split Sb 5p.", "The remaining notes are on the crystal's structure and ground state.", "Nearly all the compounds of Am and Ra from which the hull is built are copies of like elements' compounds, so a missing competing phase is likelier than usual.", "A partly filled 5f shell has several states in r²SCAN, and a calculation can end in one that is up to 0.1 eV per atom above the lowest, with another gap and another ranking of the magnetic orders. In our tests against measurement, r²SCAN bound trivalent americium too weakly, by about 0.8 eV for each Am atom, and tetravalent by 0.4. So it can make americium divalent where it really isn't.", "The ground state's moments on americium are the spins alone, without the orbital moments that spin–orbit coupling brings. In trivalent americium, the usual kind, the orbital moment cancels the spin, so americium may really have no moment.", "r²SCAN puts the filled 5f levels of americium too high and the empty ones too low, so the real gap may be much wider than r²SCAN's, as it was by 1.5 to 2 eV in our tests of three dioxides.", "The ground state's two gaps alone don't show whether spin–orbit coupling has inverted the bands.", "With spin–orbit coupling a gap in r²SCAN is usually too narrow, unless the bands are inverted, so it needn't be nearer the real one than the gap without.", "r²SCAN can choose the wrong magnetic order, or give one to a crystal that really has none."], "values": {"filled_shells": {"Am 6d": {"electrons_per_atom": 1.4, "centre_eV": -4.78, "lower_mark_eV": -8.8, "upper_mark_eV": -3.5}, "Am 5f": {"electrons_per_atom": 6.3, "centre_eV": -0.89, "lower_mark_eV": -3.2, "upper_mark_eV": -0.2}, "Sb 5s": {"electrons_per_atom": 0.7, "centre_eV": -9.5, "lower_mark_eV": -9.7, "upper_mark_eV": -9.0}, "Sb 5p": {"electrons_per_atom": 1.1, "centre_eV": -6.32, "lower_mark_eV": -6.7, "upper_mark_eV": -5.5}, "O 2p": {"electrons_per_atom": 5.1, "centre_eV": -4.04, "lower_mark_eV": -6.6, "upper_mark_eV": -2.8}}, "shares_within_0.3_eV_of_the_valence_band_top_percent": {"Am 5f": 84, "O 2p": 12, "the rest": 2}, "shares_within_0.3_eV_of_the_conduction_band_bottom_percent": {"Am 5f": 85, "O 2p": 9, "Sb 5s": 1, "Sr 4d": 1, "Ra 6d": 1, "Sb 5p": 1, "the rest": 3}, "shares_of_the_highest_filled_state_percent": {"Am 5f": 78, "O 2p": 19, "the rest": 2}, "shares_of_the_lowest_empty_state_percent": {"Am 5f": 86, "O 2p": 7, "Sb 5s": 2, "Sr 4d": 1, "Sb 5p": 1, "the rest": 3}, "other_spins_edge_below_the_valence_band_top_eV": 2.52, "other_spins_edge_above_the_conduction_band_bottom_eV": 1.39, "top_and_bottom_have_opposite_spins": false}, "structure": {"cell": {"a": 6.059, "b": 6.036, "c": 8.487, "alpha": 90.25, "beta": 90.49, "gamma": 89.99}, "sites": [["Ra", "2i", 0.0029, 0.5083, 0.7492], ["Sr", "2i", 0.4985, 0.0197, 0.7517], ["Am", "1a", 0, 0, 0], ["Am", "1h", 0.5, 0.5, 0.5], ["Sb", "1b", 0, 0, 0.5], ["Sb", "1e", 0.5, 0.5, 0], ["O", "2i", 0.0686, -0.0129, 0.2685], ["O", "2i", 0.2232, 0.2416, 0.5242], ["O", "2i", 0.2478, 0.2875, 0.9895], ["O", "2i", 0.2459, 0.7854, 0.5403], ["O", "2i", 0.3008, 0.7606, 0.9587], ["O", "2i", 0.4595, 0.5456, 0.2316]], "relaxed_in": "r²SCAN", "starting_structure": "a guess, made by putting other elements into another crystal's structure, with its cell estimated from like compounds, by learned potentials and a fit to DFT's volumes"}, "ground_state": {"method": "r²SCAN", "program": "our DFT code", "energy_above_hull_meV_per_atom": 28, "magnetic_order": "ferromagnetic"}, "run_times": {"this_property": ["Our DFT code, r²SCAN single point with density of states, 2 runs (20 atoms, 100 k-points, 567-point k-mesh for the density of states, spin-polarised): 7.9 to 8.4 min each on 16 vCPUs (Intel Xeon).", "Of these, the runs added for the analysis of the shells (methods run: r²SCAN) used 2.1 vCPU-hours.", "Of these, the runs added for the analysis of the band edges (methods run: r²SCAN) used 2.2 vCPU-hours.", "A calculation may also rest on runs that weren't added for it."]}}